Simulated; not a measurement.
{"formula": "ZnInON", "space_group": "Pmc2_1", "property": "effective masses", "method": {"name": "r²SCAN without spin–orbit coupling or phonons, as the bare bands' conductivity masses, averaged over each edge's carriers at 300 K", "program": "The DFT code and BoltzTraP2 26.3.1"}, "notes": ["A carrier's mass is the harmonic mean over directions.", "The distance to the next band is the least at one k-point, among the states within 0.1 eV of the edge.", "A density-of-states mass gives the effective density of states at 300 K, and can lie under the conductivity mass where a band isn't parabolic.", "Coordinates of k are in the reciprocal axes of the conventional cell.", "The remaining notes are on the crystal's structure and ground state.", "The gap of an oxide of Zn, Cd, In or tetravalent Sn in r²SCAN is often half the real one."], "caution": "Some of these results are doubtful; see the notes after them.", "structure": {"cell": {"a": 3.453, "b": 5.809, "c": 5.452}, "sites": [["Zn", "2a", 0, 0.1772, 0], ["In", "2b", 0.5, 0.332, 0.4863], ["O", "2a", 0, 0.1568, 0.619], ["N", "2b", 0.5, 0.3168, 0.0973]], "relaxed_in": "r²SCAN", "starting_structure": "a calculated one from the Open Quantum Materials Database"}, "values": {"electron_mass_mₑ": 0.072, "electron_masses_by_direction_mₑ": {"along a": 0.064, "along b": 0.07, "along c": 0.084}, "electron_density_of_states_mass_mₑ": 0.063, "effective_density_of_conduction_states_at_300_K_per_cm3": 3.9e+17, "conduction_bottom_at": "Γ", "distance_to_the_next_conduction_band_eV": 2.81, "hole_mass_mₑ": 0.92, "hole_masses_by_direction_mₑ": {"along a": 0.34, "along c": 3.4, "along b": 17}, "hole_density_of_states_mass_mₑ": 3.3, "effective_density_of_valence_states_at_300_K_per_cm3": 1.5e+20, "valence_top_at": "near k = (0, 0.2, 0)", "distance_to_the_next_valence_band_eV": 0.03}, "ground_state": {"method": "r²SCAN", "program": "dft", "energy_above_hull_meV_per_atom": 51, "magnetic_order": "none"}, "notes_on_the_results": {"notes": ["The gap of these bands, 0.20 eV, is well under HSE06's with spin–orbit coupling, 1.09, so a light band's mass is probably too light."], "on_the_method": {"known_error": "These bands' gap is far from HSE06's, which our tests don't cover, and a light band's mass can then be off by a factor of two or more."}}, "run_times": {"this_property": ["r²SCAN single point with band energies, 4 runs (8 atoms, 192 k-points): from 9 s (bands at 1 k-point) to 18 s (bands at 127 k-points) on 4 vCPUs (AMD EPYC), summing to 48 s.", "r²SCAN single point with band energies, 3 runs (8 atoms, 192 k-points): from 8 s (bands at 320 k-points) to 11 s (bands at 252 k-points) on 16 vCPUs (AMD EPYC), summing to 28 s.", "BoltzTraP2, band interpolation and Boltzmann transport (8 atoms, 5 bands, 620 irreducible k-points): 39 s on 4 vCPUs (Intel Xeon).", "Together these used 13 vCPU-minutes."]}}